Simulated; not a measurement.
{"formula": "LaIn3", "space_group": "Pm-3m", "property": "sound speeds, the Debye temperature, and rough estimates of the thermal conductivity", "method": {"name": "Christoffel's equation for sound, starting from the crystal as relaxed in r²SCAN+D3", "program": "dft", "run_in": "r²SCAN+D3", "by_quantity": ["Debye temperature, longitudinal speed of sound, transverse speed of sound: r²SCAN+D3, from the elastic constants"], "in_general": "The elastic constants, from strained cells in the ground state's own method, give the speeds and the Debye temperature. Cahill's model gives the conductivity of a glass, and Slack's formula a rough one for the crystal, with no scattering calculated and the anharmonicity guessed from Poisson's ratio. In our test on 51 measured crystals, with r²SCAN's elastic constants, Slack's was typically off by a factor of 2.6, either way. The ground state's own program gives the stresses. Our own scripts fit the elastic constants to them, and apply the published formulas."}, "values": {"longitudinal_sound_speed_of_a_polycrystal_in_km/s": 3.64, "shear_sound_speed_of_a_polycrystal_in_km/s": 2.05, "Debye_mean_of_the_sound_speeds_in_km/s": 2.27, "highest_sound_speed_in_any_direction_in_km/s": 3.7, "lowest_sound_speed_in_any_direction_in_km/s": 1.94, "acoustic_impedance_of_a_polycrystal_in_MRayl": 27.5, "Debye_temperature_from_the_elastic_constants_in_K": 227, "least_lattice_thermal_conductivity_at_300_K_by_Cahill's_model_in_W/(m_K)": 0.47, "lattice_thermal_conductivity_at_300_K_by_Slack's_formula_in_W/(m_K)": null}, "structure": {"cell": {"a": 4.735}, "sites": [["La", "1a", 0, 0, 0], ["In", "3c", 0, 0.5, 0.5]], "relaxed_in": "r²SCAN+D3", "starting_structure": "a calculated one from the Materials Project"}, "notes_on_the_results": {"notes": ["Sound, from the elastic constants by the DFT code's r²SCAN+D3: in a polycrystal 3.64 km/s lengthwise and 2.05 in shear, from a bulk modulus of 57.9 GPa, a shear modulus of 31.6 GPa and a density of 7.56 g/cm³. Its acoustic impedance is 27.5 MRayl.", "The three waves' speeds in km/s are 3.56, 2.12 and 2.12 along a. Over all directions they range from 1.94 to 3.70.", "Debye temperature: 227 K, from a mean speed of 2.27 km/s, which is over the single crystal's directions and weights the slowest waves most.", "Cahill's model gives 0.47 W/(m K) at 300 K for the conductivity that its lattice would have as a glass, which is roughly the least that it could have.", "In r²SCAN+D3 it is a metal, whose electrons carry and scatter heat, so Slack's estimate is left out."]}, "run_times": {"this_calculation": ["r²SCAN+D3 relaxation in a fixed cell for the elastic constants, 2 runs (4 atoms, 16×16×16 k-mesh, 1 step): 22 to 26 s each on 16 vCPUs."]}}